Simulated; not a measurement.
{"material": "amorphous Ga₂₆Te₆₅Se₉", "family": "selector and phase-change alloys", "design": {"base": "Te", "second": "Ga", "second_percent": 26, "third": "Se", "third_percent": 9, "fourth": null, "fourth_percent": 0}, "nominal_atomic_percent": {"Ga": 26.0, "Se": 9.0, "Te": 65.0}, "method": "One cell of this glass, which learned potentials quenched from the melt and DFT then relaxed. One cell's values scatter about the glass's. The melts were cooled under a load, which was chosen to bring six trial glasses near their measured densities. So fast a quench leaves more disorder than a real glass has, and the composition may really crystallise or unmix. VASP then calculated the cells in r²SCAN+rVV10 at one k-point, without spin. A cell counts as relaxed if no force is over 0.15 eV/Å. A learned potential proposes how the ions follow a strain or a field, and directions in which it slides are pinned. That can leave one cell's modulus a fifth too high. The moduli are Voigt's averages, an upper bound. Neighbours are counted within 0.4 Å of the sum of their covalent radii but not across four-membered rings, and their means are over the atoms. The mean bond length averages each kind of bond's median. The formation energy is from the elements' crystals and molecules, whose runs had their own cutoff and k-meshes, with no correction. The electrons' responses are plain r²SCAN's. The spectrum is of independent electrons on a finer mesh, with the empty bands raised by HSE06's shift. Tauc's line is fitted where α is 100,000 to 400,000 per cm. The index is at 1550 nm, from that spectrum alone. The index leaves out the defects' absorption, below the Tauc gap or under 0.25 eV in r²SCAN. A nearly gapless cell's index can be a fifth from the others'.", "check_against_measurements": {"summary": "Against measurements on chalcogenide films and glasses, this method's mean error, and its root-mean-square error in a change, were: density 3% low and 4% (32 cases, and 1 with no value); Young's modulus 14% low and 20% (32 cases); index 7% high and 11% (18 cases); dielectric constant κ 4% high and 24% (8 cases, and 2 with no value); Tauc gap 22% low and 29% (27 cases). Over amorphous materials of all sorts, they were 1% high and 2% for 50 bond lengths, and 1% high and 13% for 53 coordination numbers. Between like materials the Tauc gap did no better than predicting no change. There were too few cases to judge dielectric constant κ. No formation energy or thermal conductivity was compared.", "properties": {"density": {"bar": "met", "least_change_taken_as_resolved": "10%"}, "Young's modulus": {"bar": "missed, with an error in a change of 20%, against a bar of 13% and 44% for predicting no change", "least_change_taken_as_resolved": "22%"}, "refractive index": {"bar": "missed, with an error in a change of 11%, against a bar of 3.5% and 22% for predicting no change", "least_change_taken_as_resolved": "13%"}, "mean bond length": {"bar": "missed, with an error in a change of 2.7% among films, against a bar of 2% and 22% for predicting no change", "least_change_taken_as_resolved": "4%"}, "mean coordination number": {"bar": "missed, with an error in a change of 13% (15% among films), against a bar of 10% and 69% for predicting no change", "least_change_taken_as_resolved": "17%"}}, "failed": {"Tauc gap, between like materials": "an error in a change of 29%, against a bar of 9% and 24% for predicting no change"}}, "atoms_in_the_cell": {"Ga": 26, "Se": 9, "Te": 65}, "density_g_per_cm3": 5.298, "youngs_modulus_gpa": 21.327, "mean_coordination": 2.88, "mean_bond_length_angstrom": 2.68, "formation_energy_ev_per_atom": -0.195, "bulk_modulus_gpa": 17.622, "shear_modulus_gpa": 8.214, "failures": [], "structure_from_the_learned_potential": {"cubic_cell_side_angstrom": 15.033, "positions_angstrom": {"Ga": [[1.41, 2.956, 7.392], [1.347, 8.718, 12.619], [8.215, 9.108, 0.083], [7.424, 8.169, 8.507], [8.154, 12.923, 0.769], [10.066, 3.46, 13.83], [11.669, 1.858, 9.047], [0.22, 3.229, 3.479], [1.369, 8.925, 1.208], [10.009, 14.53, 7.018], [3.91, 0.302, 9.056], [0.824, 6.042, 9.831], [7.306, 5.482, 14.618], [4.372, 10.51, 7.679], [10.103, 7.242, 12.293], [9.413, 11.491, 9.346], [4.412, 6.343, 8.385], [1.38, 9.067, 8.733], [2.298, 1.624, 0.921], [9.551, 11.918, 12.965], [4.33, 5.03, 4.686], [5.08, 7.981, 1.795], [9.204, 4.89, 8.874], [10.919, 6.683, 0.838], [5.327, 14.45, 2.954], [11.133, 8.104, 8.148]], "Se": [[0.925, 3.585, 1.211], [7.394, 6.145, 9.801], [5.345, 8.344, 7.173], [2.989, 10.555, 9.619], [11.377, 5.644, 13.715], [7.406, 8.358, 2.205], [15.006, 8.273, 10.562], [7.831, 7.489, 13.278], [2.106, 6.842, 7.899]], "Te": [[1.942, 4.989, 11.88], [4.474, 5.848, 11.063], [5.662, 4.632, 6.846], [3.765, 9.847, 0.446], [10.601, 13.271, 14.947], [9.309, 13.497, 10.96], [13.141, 13.285, 11.591], [10.259, 3.108, 1.43], [11.557, 1.579, 12.835], [2.048, 12.27, 3.527], [9.195, 2.4, 9.899], [9.885, 4.946, 6.36], [0.145, 9.771, 6.546], [12.913, 4.279, 4.04], [6.115, 12.43, 8.042], [7.616, 3.465, 13.095], [8.794, 0.685, 2.734], [12.127, 14.427, 8.507], [3.876, 14.717, 12.982], [8.226, 12.066, 3.213], [14.368, 4.441, 8.401], [3.837, 7.663, 4.117], [4.769, 5.676, 0.43], [0.622, 0.526, 6.924], [1.779, 6.733, 2.516], [13.282, 2.987, 10.699], [1.393, 0.149, 9.934], [9.126, 11.999, 6.713], [13.638, 0.321, 0.984], [11.86, 11.397, 5.91], [11.199, 6.254, 10.059], [14.075, 11.802, 13.877], [3.285, 1.212, 3.406], [12.124, 8.666, 4.229], [7.159, 11.218, 14.0], [11.579, 12.641, 3.421], [6.679, 0.12, 0.731], [0.472, 0.645, 4.063], [13.125, 7.403, 6.492], [8.008, 1.052, 7.731], [3.98, 8.222, 13.005], [10.806, 9.31, 0.54], [0.159, 12.609, 9.95], [1.539, 11.348, 12.951], [11.624, 2.726, 6.548], [13.089, 6.499, 2.351], [7.324, 10.17, 10.132], [11.227, 9.686, 12.5], [13.671, 2.591, 14.527], [2.295, 11.696, 6.335], [5.664, 14.776, 10.931], [6.736, 0.709, 4.823], [9.087, 8.173, 6.558], [14.834, 7.823, 14.477], [11.746, 10.286, 9.533], [5.434, 11.882, 3.319], [5.415, 3.875, 2.579], [11.228, 0.232, 4.73], [1.738, 4.49, 5.245], [3.286, 2.823, 9.171], [3.896, 2.259, 14.008], [1.096, 14.4, 0.342], [0.042, 10.701, 2.601], [4.537, 14.395, 6.671], [8.769, 5.516, 1.899]]}}, "structure_relaxed_by_dft": {"cubic_cell_side_angstrom": 15.023, "positions_angstrom": {"Ga": [[1.359, 2.84, 7.311], [1.392, 8.628, 12.571], [8.145, 9.112, 0.111], [7.427, 8.153, 8.527], [8.183, 12.938, 0.848], [10.073, 3.446, 13.879], [11.647, 1.861, 9.033], [0.173, 3.251, 3.41], [1.282, 8.845, 1.156], [9.866, 14.544, 7.054], [4.013, 0.277, 8.872], [0.872, 5.923, 9.766], [7.245, 5.504, 14.657], [4.408, 10.351, 7.675], [10.073, 7.208, 12.357], [9.468, 11.49, 9.407], [4.442, 6.232, 8.327], [1.512, 8.966, 8.777], [2.332, 1.722, 0.86], [9.545, 11.879, 13.032], [4.275, 4.965, 4.643], [4.992, 7.918, 1.788], [9.203, 4.869, 8.922], [10.887, 6.714, 0.913], [5.326, 14.481, 2.903], [11.17, 8.08, 8.263]], "Se": [[0.968, 3.711, 1.186], [7.435, 6.188, 9.898], [5.426, 8.213, 7.127], [3.26, 10.206, 9.748], [11.349, 5.634, 13.794], [7.333, 8.303, 2.229], [0.012, 8.138, 10.513], [7.788, 7.495, 13.294], [2.138, 6.739, 7.844]], "Te": [[2.028, 4.902, 11.829], [4.606, 5.675, 10.95], [5.629, 4.48, 6.788], [3.696, 9.755, 0.406], [10.615, 13.262, 14.974], [9.297, 13.481, 11.046], [13.231, 13.287, 11.535], [10.297, 3.177, 1.562], [11.627, 1.62, 12.897], [1.924, 12.159, 3.48], [9.183, 2.409, 9.97], [9.911, 5.022, 6.424], [0.244, 9.859, 6.679], [12.914, 4.416, 4.048], [6.144, 12.261, 8.222], [7.615, 3.449, 13.194], [8.871, 0.94, 2.588], [12.01, 14.394, 8.512], [3.473, 0.147, 12.476], [8.155, 12.045, 3.27], [14.339, 4.346, 8.355], [3.852, 7.641, 4.171], [4.636, 5.699, 0.339], [0.525, 0.43, 6.739], [1.374, 7.122, 3.107], [13.314, 2.95, 10.697], [1.477, 14.87, 9.843], [9.069, 11.973, 6.802], [13.801, 0.376, 0.884], [11.919, 11.532, 5.966], [11.198, 6.206, 10.158], [14.262, 11.787, 13.787], [3.256, 1.236, 3.337], [12.186, 8.967, 4.495], [7.117, 11.253, 14.059], [11.569, 12.613, 3.445], [6.7, 0.153, 0.701], [0.358, 0.62, 3.944], [13.203, 7.506, 6.623], [7.917, 1.113, 7.848], [4.038, 8.104, 13.055], [10.729, 9.33, 0.58], [15.003, 12.465, 9.637], [1.669, 11.263, 12.739], [11.602, 2.722, 6.5], [13.054, 6.658, 2.405], [7.262, 10.208, 10.133], [11.231, 9.647, 12.633], [13.748, 2.762, 14.568], [2.459, 11.649, 6.337], [5.717, 15.016, 10.87], [6.569, 0.711, 4.923], [9.146, 8.153, 6.629], [14.898, 7.627, 14.381], [11.764, 10.245, 9.655], [5.349, 11.898, 3.235], [5.327, 3.835, 2.5], [11.115, 0.303, 4.791], [1.707, 4.411, 5.22], [3.214, 2.742, 9.132], [3.985, 2.411, 13.96], [1.249, 14.5, 0.068], [14.969, 10.888, 2.145], [4.591, 14.281, 6.46], [8.661, 5.614, 1.976]]}}, "run_times": ["melt and quench on a learned NEP in LAMMPS, and an anneal on PET-MAD-S 1.6, 6 runs (100 atoms): 1,033 to 1,137 s each on 4 vCPUs (AMD EPYC).", "r²SCAN+rVV10 relaxation in VASP, 6 runs (100 atoms): 623 to 1,225 s each on 16 vCPUs (AMD EPYC, Intel Xeon).", "a step, with no result, 4 runs: 101 to 226 s each on 16 vCPUs (AMD EPYC, Intel Xeon).", "r²SCAN+rVV10 elastic constants in VASP, 6 runs (100 atoms): 939 to 1,833 s each on 16 vCPUs (AMD EPYC, Intel Xeon).", "HSE06 levels in VASP, 4 runs (100 atoms): 285 to 1,735 s each on 16 vCPUs (AMD EPYC).", "r²SCAN optical spectrum in VASP, 4 runs (100 atoms): 628 to 1,023 s each on 16 vCPUs (AMD EPYC, Intel Xeon)."]}